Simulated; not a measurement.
{"formula": "La2NiMnO6", "space_group": "Fm-3m", "property": "relaxed structure and formation energy", "method": {"name": "r²SCAN+U (U = 2.4 eV on Ni and 1.7 eV on Mn)", "program": "dft", "known_error": "On oxides and halides with a U in our tests, it missed measured formation enthalpies by 0.03 eV per atom and volumes by 1% on average. Its competing phases and elements may have used any of our builds. Put on one zero, their energies agreed within 0.13 meV per atom in nine of ten, but about one magnetic run in fifty ended in another state."}, "notes": ["A learned potential took the relaxation's first steps, and DFT finished it. No distortion of lower symmetry was looked for, except any that an order of spins or orbitals brings, so the crystal may be unstable against one.", "The hull is built from a list of measured and predicted phases of these elements, in the same method. Most of those were relaxed by a learned potential and then loosely by DFT, which in a few left the potential's cell as it was.", "The energies of the metals with a U, and of O₂, F₂ and Cl₂, each have a shift that is fitted to measured formation enthalpies.", "The formation energy is relative to double hcp La, Ni's fitted energy, Mn's fitted energy and O₂'s fitted energy.", "The relaxed crystal is itself among the listed phases, one from the Materials Project.", "In our tests on oxides, the gap in r²SCAN with a U missed measured ones by 0.5 eV on average, and was about as often too wide as too narrow.", "r²SCAN+U can choose the wrong magnetic order, or give one to a crystal that really has none."], "values": {"formation_energy_eV_per_atom": -2.808, "energy_above_hull_meV_per_atom": 34, "band_gap_eV": 1.57, "gap_is_direct": false, "least_direct_gap_eV": 2.43, "density_g_per_cm3": 7.05, "volume_Å3_per_atom": 11.48, "magnetic_order": "ferromagnetic", "kind_of_order_is_decided_in_this_method": true, "net_moment_μB_per_formula_unit": 5.0, "dimensions_of_bonding": 3, "is_polar": false, "nearest_neighbours_Å": {"Mn–O": 1.88, "Ni–O": 1.98, "La–O": 2.73}, "neighbours": {"La": "12 O at 2.73 Å [LaO₁₂ cuboctahedron]", "Ni": "6 O at 1.98 Å [NiO₆ octahedron]", "Mn": "6 O at 1.88 Å [MnO₆ octahedron]", "O": "1 Mn at 1.88 Å, 1 Ni at 1.98 Å (Mn–O–Ni 180°) and 4 La at 2.73 Å"}, "shortest_distances_of_other_pairs_Å": {"La–Ni": 3.34, "La–Mn": 3.34, "La–La": 3.86, "Ni–Mn": 3.86}, "lowest_mixture_of_other_formulas": [{"formula": "La4Ni3MnO12", "space_group": "P-1", "share_of_atoms": 0.5, "formation_energy_eV_per_atom": -2.659, "structure_is_from": "the Materials Project"}, {"formula": "La4NiMn3O12", "space_group": "P-1", "share_of_atoms": 0.5, "formation_energy_eV_per_atom": -2.925, "structure_is_from": "the Materials Project"}], "energy_above_that_mixture_meV_per_atom": -16}, "measured": ["Measured on La2NiMnO6 (phase not stated): band gap 1.08 eV (direct).", "Measured on La2MnNiO6 (P21/c): band gap 1.4 eV.", "Measured on La2MnNiO6 (P21/c): optical gap 1.42 eV (assuming direct allowed transitions, at an unstated temperature, from a Tauc plot of absorption, on a polycrystal).", "Measured on La2MnNiO6 (cation-ordered double perovskite, P21/c): saturation moment per atom 0.45 μB (powder, 5 K, magnetometry).", "Measured on La2NiMnO6 (double perovskite, P21/c): saturation moment per atom 0.496 μB (ceramic, low temperature).", "Measured on La2MnNiO6 (P21/c): saturation moment per atom 0.439 μB (polycrystal, 5 K, magnetization up to 5 T)."], "structure": {"cell": {"a": 7.716}, "sites": [["La", "8c", 0.25, 0.25, 0.25], ["Ni", "4a", 0, 0, 0], ["Mn", "4b", 0.5, 0.5, 0.5], ["O", "24e", 0.2564, 0, 0]], "relaxed_in": "r²SCAN+U (U = 2.4 eV on Ni and 1.7 eV on Mn)", "before_relaxation": {"source": "a calculated one from the Open Quantum Materials Database", "space_group": "Fm-3m", "cell": {"a": 7.686}, "sites": [["La", "8c", 0.25, 0.25, 0.25], ["Ni", "4a", 0, 0, 0], ["Mn", "4b", 0.5, 0.5, 0.5], ["O", "24e", 0.2548, 0, 0]]}}, "notes_on_the_results": {"notes": ["Through its 12 O, La shares faces with 6 La, 4 Ni and 4 Mn, and corners with 12 La. Through its 6 O, Ni shares faces with 8 La, and corners with 6 Mn. Through its 6 O, Mn shares faces with 8 La, and corners with 6 Ni.", "The crystal lies 34 meV per atom above another structure of this formula, one from the Materials Project in space group P2_1/c. That structure has a formation energy of −2.841 eV per atom and 11.7 Å³ per atom, and is listed with 20 atoms in its primitive cell. On its own mesh of k-points, that structure's gap is 1.8 eV in r²SCAN+U (a full calculation may find another magnetic order, and a gap that differs by about 1 eV). The Materials Project or the COD lists a sample in that space group.", "Occupations of the d shells' natural orbitals, out of 1 for each spin, with U = 1.7 eV on Mn and 2.4 eV on Ni: Ni, majority 1.00 × 3, 0.97 × 2 and minority 0.99 × 3, 0.17 × 2; Mn, majority 0.99 × 3, 0.52 × 2 and minority 0.29 × 2, 0.13 × 3.", "The band gap is indirect, from L to X. Both edges of the gap belong to the majority spin. The least direct gap within one spin lies at a point near k = (0.61, 0.33, 0.06). Here k is in the reciprocal axes of the conventional cell."]}, "run_times": {"relaxation_and_ground_state": ["The learned potential PET-OMat, first guess at the structure, which DFT may not use (10 atoms): 10 s on 4 vCPUs (AMD EPYC).", "r²SCAN+U single point, 10 runs (spin-polarised): from 6 s (10 atoms, 4×4×4 k-mesh, light settings) to 24 s (40 atoms, 16 k-points, light settings) on 4 vCPUs (AMD EPYC), summing to 2.0 min.", "r²SCAN+U single point, 2 runs (spin-polarised): 10 s (20 atoms, 245 k-points) and 44 s (40 atoms, 128 k-points) on 16 vCPUs (AMD EPYC).", "r²SCAN+U relaxation (10 atoms, 5×5×5 k-mesh, spin-polarised, 5 steps): 10 s on 4 vCPUs (AMD EPYC).", "r²SCAN+U relaxation, 2 runs (spin-polarised): 9 s (20 atoms, 36 k-points, 4 steps) and 21 s (40 atoms, 18 k-points, 5 steps) on 16 vCPUs (AMD EPYC).", "r²SCAN+U single point (10 atoms, 4×4×4 k-mesh, light settings): 5 s on 4 vCPUs (AMD EPYC).", "r²SCAN+U single point with band energies, 4 runs (10 atoms, 8×8×8 k-mesh, spin-polarised): from 11 s (bands at 32 k-points) to 13 s (bands at 6 k-points) on 4 vCPUs (AMD EPYC), summing to 48 s.", "Together these used 35 vCPU-minutes."]}}